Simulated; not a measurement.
{"formula": "HfZr3BN3", "space_group": "Pm-3m", "property": "relaxed structure and formation energy", "method": {"name": "r²SCAN", "program": "dft", "known_error": "On compounds other than oxides and halides in our tests, it missed measured formation enthalpies by 0.06 eV per atom and volumes by 1.6% on average. Its competing phases and elements may have used any of our builds. Put on one zero, their energies agreed within 0.13 meV per atom in nine of ten, but about one magnetic run in fifty ended in another state."}, "notes": ["A learned potential took the relaxation's first steps, and DFT finished it. No distortion of lower symmetry was looked for, except any that an order of spins or orbitals brings, so the crystal may be unstable against one.", "The values with spin–orbit coupling rest on a further run, with no atom moved. All the others leave it out.", "The hull is built from a list of measured and predicted phases of these elements, in the same method. Most of those were relaxed by a learned potential and then loosely by DFT, which in a few left the potential's cell as it was.", "In our tests the cohesive energies of 22 transition metals missed by 0.4 eV per atom on average, and a compound carries its elements' errors in proportion.", "The states at the Fermi level are averaged over about 0.1 eV.", "Our list of phases has no other structure of this formula, so none was compared."], "structure": {"cell": {"a": 4.641}, "sites": [["Hf", "1a", 0, 0, 0], ["Zr", "3c", 0, 0.5, 0.5], ["B", "1b", 0.5, 0.5, 0.5], ["N", "3d", 0.5, 0, 0]], "relaxed_in": "r²SCAN", "before_relaxation": {"source": "a calculated one, made by putting other elements into a structure from the Materials Project or the Crystallography Open Database and relaxing it with the learned potential PET-OMat", "space_group": "Pm-3m", "cell": {"a": 4.645}, "sites": [["Hf", "1a", 0, 0, 0], ["Zr", "3c", 0, 0.5, 0.5], ["B", "1b", 0.5, 0.5, 0.5], ["N", "3d", 0.5, 0, 0]]}}, "values": {"formation_energy_eV_per_atom": -1.647, "energy_above_hull_meV_per_atom": 46, "cohesive_energy_eV_per_atom": 7.15, "band_gap_eV": 0.0, "states_at_fermi_level_per_eV_per_atom": 0.29, "unenhanced_sommerfeld_coefficient_mJ_per_K2_per_mol_of_atoms": 0.68, "density_g_per_cm3": 8.39, "volume_Å3_per_atom": 12.5, "magnetic_order": "none", "formation_energy_with_spin_orbit_eV_per_atom": -1.646, "band_gap_with_spin_orbit_eV": 0.0, "states_at_fermi_level_with_spin_orbit_per_eV_per_atom": 0.29, "dimensions_of_bonding": 3, "is_polar": false, "nearest_neighbours_Å": {"Hf–N": 2.32, "Zr–B": 2.32}, "neighbours": {"Hf": "6 N at 2.32 Å and 12 Zr at 3.28 Å [HfN₆ octahedron]", "Zr": "2 B at 2.32 Å, 4 N at 2.32 Å, 4 Hf at 3.28 Å and 8 Zr at 3.28 Å [ZrB₂N₄ octahedron]", "B": "6 Zr at 2.32 Å", "N": "2 Hf at 2.32 Å and 4 Zr at 2.32 Å"}, "lowest_mixture_of_other_formulas": [{"formula": "Zr6BN4", "space_group": "C2", "share_of_atoms": 0.458, "formation_energy_eV_per_atom": -1.613, "structure_is_from": "our own calculations"}, {"formula": "HfZrN2", "space_group": "P6_3/mmc", "share_of_atoms": 0.417, "formation_energy_eV_per_atom": -1.97, "structure_is_from": "Alexandria"}, {"formula": "HfB2", "space_group": "P6/mmm", "share_of_atoms": 0.062, "formation_energy_eV_per_atom": -1.07, "structure_is_from": "the Materials Project"}, {"formula": "ZrB2", "space_group": "P6/mmm", "share_of_atoms": 0.062, "formation_energy_eV_per_atom": -1.063, "structure_is_from": "the Materials Project"}], "energy_above_that_mixture_meV_per_atom": 46}, "notes_on_the_results": {"notes": ["Through its 6 N, Hf shares edges with 12 Zr, and corners with 6 Hf (Hf–N–Hf 180°). Through its 4 N, Zr shares edges with 4 Hf, and corners with 12 Zr (Zr–N–Zr 90 to 180°). That count leaves out B.", "The formation energy is relative to hcp Hf, ω-Zr (lower in r²SCAN than its usual form), α-rhombohedral B and N₂ molecules.", "No lower state came from starting with parallel spins."]}, "run_times": {"relaxation_and_ground_state": ["The learned potential PET-MAD, first guess at the structure, which DFT may not use (8 atoms): 11 s on 4 vCPUs (Intel Xeon).", "r²SCAN single point, 5 runs (8 atoms): from 7 s (5×5×5 k-mesh, spin-polarised) to 11 s (500 k-points, spin-polarised, light settings) on 4 vCPUs (AMD EPYC), summing to 43 s.", "r²SCAN relaxation (8 atoms, 500 k-points, 5 steps): 14 s on 4 vCPUs (AMD EPYC).", "r²SCAN single point with band energies (8 atoms, 500 k-points, bands at 85 k-points): 12 s on 4 vCPUs (AMD EPYC).", "r²SCAN single point with density of states (8 atoms, 256 k-points, 2,048-point k-mesh for the density of states): 11 s on 4 vCPUs (AMD EPYC).", "r²SCAN+SOC single point with density of states (8 atoms, 256 k-points, 2,048-point k-mesh for the density of states): 10 s on 16 vCPUs (AMD EPYC).", "Together these used 8.7 vCPU-minutes."]}}